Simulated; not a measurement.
{"formula": "SrCdP4O12", "space_group": "P2_1/c", "property": "elastic stiffness", "method": {"name": "r²SCAN, from the stresses under strains of about 1% with the atoms relaxed, at 0 K", "program": "dft", "known_error": "In our tests of r²SCAN on semiconductors and insulators without moments, the bulk modulus was typically 6% from the measured one (167 crystals), and the shear modulus 4%, mostly too high (57)."}, "notes": ["The constants are the independent ones, in Voigt's notation, with x along a and y in the plane of a and b.", "The first three moduli are a polycrystal's, as Hill's means of Reuss's and Voigt's bounds, and they give the sound speeds and the Debye temperature. The hydrostatic bulk modulus is a single crystal's, in the limit of zero pressure. The minimum conductivity is Cahill's estimate of what vibrations alone would carry in the same solid fully disordered, at high temperature, and isn't the crystal's.", "An elastically stable crystal can still have unstable vibrations.", "The remaining notes are on the crystal's structure and ground state.", "The gap in r²SCAN is typically 20 to 30% too narrow, by our tests."], "structure": {"cell": {"a": 7.095, "b": 9.073, "c": 16.327, "beta": 114.82}, "sites": [["Sr", "4e", 0.1504, 0.1065, 0.1341], ["Cd", "4e", 0.3459, 0.742, 0.8456], ["P", "4e", 0.0899, 0.099, 0.3201], ["P", "4e", 0.2752, 0.7444, 0.5447], ["P", "4e", 0.3051, 0.1577, 0.9384], ["P", "4e", 0.3099, 0.5106, 0.1758], ["O", "4e", 0.01, 0.7068, 0.2552], ["O", "4e", 0.0738, 0.503, 0.1613], ["O", "4e", 0.1425, 0.646, 0.5711], ["O", "4e", 0.1757, 0.0383, 0.8809], ["O", "4e", 0.1968, 0.1822, 0.4142], ["O", "4e", 0.2019, 0.7307, 0.9455], ["O", "4e", 0.2412, 0.5012, 0.8062], ["O", "4e", 0.2975, 0.5952, 0.0881], ["O", "4e", 0.3637, 0.1453, 0.6663], ["O", "4e", 0.381, 0.1453, 0.0388], ["O", "4e", 0.4372, 0.5939, 0.2598], ["O", "4e", 0.4941, 0.1828, 0.9101]], "relaxed_in": "r²SCAN", "starting_structure": "a calculated one from the Materials Project"}, "values": {"bulk_modulus_GPa": 52.2, "shear_modulus_GPa": 29.3, "young_modulus_GPa": 74.1, "poisson_ratio": 0.26, "elastically_stable": true, "elastic_constants_GPa": {"C11": 124, "C12": 26.0, "C13": 27.8, "C22": 85.6, "C23": 39.1, "C33": 78.2, "C44": 29.7, "C55": 25.1, "C66": 33.4, "C15": -2.7, "C25": 5.2, "C35": 0.8, "C46": 6.7}, "density_g_per_cm3": 3.59, "hydrostatic_bulk_modulus_GPa": 51.7, "bulk_modulus_bounds_GPa": [51.7, 52.6], "shear_modulus_bounds_GPa": [28.0, 30.6], "universal_anisotropy_index": 0.48, "bulk_over_shear_modulus": 1.78, "young_moduli_along_x_y_z_GPa": [111, 63.7, 58.1], "linear_compressibilities_along_x_y_z_per_TPa": [4.9, 6.75, 7.68], "longitudinal_sound_speed_km_per_s": 5.04, "transverse_sound_speed_km_per_s": 2.86, "mean_sound_speed_km_per_s": 3.18, "debye_temperature_K": 400, "minimum_lattice_thermal_conductivity_W_per_m_K": 1.1}, "ground_state": {"method": "r²SCAN", "program": "dft", "energy_above_hull_meV_per_atom": 0, "magnetic_order": "none"}, "run_times": {"this_property": ["r²SCAN relaxation in a fixed cell for the elastic constants, 9 runs (72 atoms, 24 k-points): from 28 s (5 steps) to 96 s (8 steps) on 16 vCPUs, summing to 8.2 min."]}}